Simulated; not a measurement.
{"material": "amorphous BTbO₃ on GaAs", "family": "amorphous insulators on silicon, germanium and other cubic channels", "design": {"channel": "GaAs", "host": "B", "guest": "Tb", "share": 0.5, "nitrogen": 0}, "what": "band alignment of amorphous BTbO₃ and GaAs(001), as the mean of 10 stacks", "method": "A stack is periodic, with two abrupt interfaces on GaAs(001), and has no native oxide, interlayer, hydrogen or fixed charge. Both of the channel's faces end in Ga. The insulator has just enough extra anions to take the electrons of the faces' cut bonds. The insulator was melted and quenched between the faces by the learned potential PET-MAD, with every mass set to 25 u, under restraints that keep the channel whole, its back bonds free of anions, the anions apart and the film unpolarised. Then r²SCAN relaxed it for up to about eight steps at one k-point, with the channel's inner planes held, and lined up the two sides by the potentials at their atoms. The insulator's edges are medians over 6 cells of the glass alone, which PET-MAD quenched and r²SCAN relaxed. They are from PBE0 with 1/ε∞ of exact exchange, in one snapshot of PET-MAD's zero-point and 300 K vibrations. The channel's edges are HSE06's at r²SCAN's lattice, with the valence edge raised as spin–orbit coupling raises r²SCAN's. The code is our DFT code, but for the channel's lattice and spin–orbit shift and the glass's ε∞, which are VASP's. The optical permittivity is from r²SCAN in VASP.", "check_against_measurements": {"summary": "This method failed its check, against internal photoemission from one group on 12 channels and photoemission from seven groups on silicon. Between channels, a change in the insulator's conduction edge over the channel's valence edge was 0.68 eV off (root mean square), where 0.5 was allowed and predicting no change gives 0.70. A change of insulator was 0.69 eV off for electrons, against 0.64, and 0.87 for holes, against 0.92. Without silica, both were about twice as far off as predicting no change. Against internal photoemission, the conduction edges of insulators other than silica lay 0.5 eV too low on silicon, on average, and 0.5 eV too high on germanium. Barriers for holes were 0.7 eV too high on average, and Al₂O₃'s and HfO₂'s on silicon 0.9 to 2.3 eV too high. Nine of the alloy channels weren't compared, SiGe among them. The channel's gap, which the barrier for electrons subtracts, is unchecked, as are the density, the permittivity and the bonds.", "properties": {}}, "known_limit": "Where our DFT code holds a lanthanide's 4f shell in the core, it uses pslibrary's PAW files with an added f projector. That projector was set by agreement with VASP, so a repeat in VASP isn't wholly independent.", "caveats": ["The potential feels no long-range field, and it sets where the ions near the interface end up, and so the interface's dipole. Melting eight pairs again in r²SCAN moved their mean barriers by up to 0.7 eV, and the standard errors leave that out.", "A stack has a gap if r²SCAN gives it over 0.3 eV at its one k-point. The others are averaged in, and the mean is unsound if they are the majority.", "The learned potential treated Tb as Y. DFT has Tb with its 4f shell in the core, so the edges leave out any 4f levels.", "By our own rule, a cell is partly crystallised if its cations' strongest Bragg peak is over half a perfect crystal's. Glassy ones have 0.15 to 0.4 of it, and some lie between.", "The hybrid's gaps of these glasses can miss those of real films by about 2 eV either way. Silica's is 9.9 eV against a measured 8.9 (Afanas'ev and Stesmans, 2000)."], "percent_of_stacks_with_a_gap": 100.0, "channel_gap_ev": 1.231, "values": {"electron_barrier_ev": 2.703, "hole_barrier_ev": 3.222, "insulator_gap_ev": 7.157, "density_g_cm3": 5.478, "optical_permittivity": 3.028}, "standard_errors_of_sampling": {"electron_barrier_ev": 0.13, "hole_barrier_ev": 0.141, "insulator_gap_ev": 0.103, "density_g_cm3": 0.093, "optical_permittivity": 0.041}, "standard_deviation_between_stacks_ev": 0.317, "with_the_glass_edges_from": {"r2scan": {"electron_barrier_ev": 1.953, "hole_barrier_ev": 1.668}, "hse06": {"electron_barrier_ev": 2.265, "hole_barrier_ev": 2.396}, "dielectric_dependent_pbe0_at_rest": {"electron_barrier_ev": 2.88, "hole_barrier_ev": 3.322}}, "partly_crystallised_but_counted_with_the_rest": {"stacks": "0 of 10", "cells_of_the_glass": "0 of 6"}, "definitions": "The barrier for holes is the channel's valence edge less the insulator's, and that for electrons is the insulator's conduction edge less the channel's. By our own rule, the glass's valence edge passes over one filled level for every 20 anions, which in oxides usually puts it 0.2 to 0.7 eV under the highest, and with nitrogen can put it further. Its conduction edge passes over up to as many empty levels that are spread over fewer than ten atoms.", "run_times": ["r²SCAN and HSE06 on the channel's crystal in our DFT code (8 atoms): 46 s on 16 vCPUs (Intel Xeon).", "melt, quench and vibrations of the glass with PET-MAD, 6 runs (110 atoms): 1,417 to 1,731 s each on 4 vCPUs (Intel Xeon).", "r²SCAN relaxation of the glass in our DFT code, 6 runs (110 atoms): 133 to 554 s each on 16 vCPUs (AMD EPYC, Intel Xeon).", "levels of the glass in our DFT code, once with HSE06 and twice with dielectric-dependent PBE0, 6 runs (110 atoms): 217 to 412 s each on 16 vCPUs (AMD EPYC).", "melt and quench of the insulator on the channel with PET-MAD, 10 runs (240 atoms): 623 to 1,440 s each on 16 vCPUs (AMD EPYC, Intel Xeon).", "r²SCAN relaxation of the stack in our DFT code, 10 runs (240 atoms): 239 to 449 s each on 16 vCPUs (AMD EPYC)."]}